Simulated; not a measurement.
{"formula": "CaAg2(CO3)2", "space_group": "R-3", "property": "refractive index and optical absorption", "method": {"name": "r²SCAN by independent particles, moved to HSE06's gap, without excitons, local fields, phonons or spin–orbit coupling", "program": "dft", "known_error": "In our tests on 54 crystals with direct gaps over 1.2 eV, it missed the refractive index measured below the gap by 3% on average, while Abbe numbers were about a quarter too high, and absorption near the edge was often only half the measured."}, "notes": ["Local fields, which are strong in a molecule or a molecular ion, would lower the index most along its bonds, and can halve the birefringence, though they hardly changed a carbonate's.", "The onsets share the error of HSE06's gap. In our tests on 80 compounds of Cu or Ag, HSE06 missed the measured gap by 0.35 eV on average, and was usually too narrow.", "The remaining notes are on the crystal's structure and ground state.", "r²SCAN puts Cu's and Ag's filled d levels too high, so such a compound's gap is typically 0.8 to 1.5 eV too narrow, and can close."], "values": {"refractive_index_at_long_wavelengths": 1.77, "electronic_permittivity": 3.12, "refractive_index_at_589_nm": 1.79, "refractive_index_at_589_nm_by_polarisation": {"across c": 1.85, "along c": 1.67}, "birefringence_at_long_wavelengths": 0.173, "birefringence_at_589_nm": 0.187, "abbe_number": 42, "onset_of_direct_absorption_at_1_per_μm_eV": 4.45, "onset_above_band_gap_eV": 1.16, "onset_of_direct_absorption_at_10_per_μm_eV": 6.39, "direct_absorption_at_589_nm_per_μm": 0, "efficiency_of_an_ideal_solar_cell_0.5_μm_thick_by_direct_absorption_percent": 0.0}, "structure": {"cell": {"a": 5.183, "c": 17.741}, "sites": [["Ag", "6c", 0, 0, 0.199], ["Ca", "3a", 0, 0, 0], ["C", "6c", 0, 0, 0.4143], ["O", "18f", 0.0547, 0.271, 0.5855]], "relaxed_in": "r²SCAN", "starting_structure": "a calculated one, made by putting other elements into a structure from the Materials Project or the Crystallography Open Database and relaxing it with the learned potential PET-OMat"}, "ground_state": {"method": "r²SCAN", "program": "dft", "energy_above_hull_meV_per_atom": 27, "magnetic_order": "none"}, "notes_on_the_results": {"notes": ["Every transition is moved up by 1.37 eV, which makes the least direct gap 3.79 eV, as in HSE06. The band gap in HSE06 is 3.29 eV, and without phonons nothing is absorbed between the two.", "The transition across r²SCAN's least direct gap, at Γ, is weak: its Kane energy 2|p|²/m is 0.07 eV, as a mean over polarisations (0.10 across c and 0.00 along c). That is summed over the 2 transitions within about 0.03 eV of the lowest. The first transition at that point whose mean Kane energy is 1 eV or more lies 2.90 eV higher.", "Direct absorption that is under 1 per μm, but can still matter in a thick piece, begins at the least direct gap of 3.79 eV.", "Some polarisation reaches 1 per μm at 4.21 eV, and at 5.18 eV all of them do, a spread of 0.97 eV. By axis, it is first reached at 4.21 eV across c and 5.18 eV along c. In between, the strongest absorption falls back to 0.92 per μm, at 4.30 eV.", "Up to 11 eV, the mean ε₂, smoothed, has peaks of 3.3 at 8.7 eV and 4.1 at 9.7 eV."]}, "run_times": {"this_property": ["HSE06 single point with band energies (11 atoms, 81 k-points, bands at 4 k-points): 17 s on 16 vCPUs (AMD EPYC).", "r²SCAN single point with independent-particle optics, 2 runs (11 atoms, 196 k-points): 11 s (1 k-point for the optics, 21 empty bands) and 2.6 min (37 empty bands) on 4 vCPUs (AMD EPYC).", "Together these used 16 vCPU-minutes."]}}